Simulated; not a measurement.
{"material": "amorphous Sb₄₄Se₅₆", "family": "infrared chalcogenide glasses", "design": {"base": "Sb", "second": "Se", "second_percent": 56, "third": null, "third_percent": 0, "fourth": null, "fourth_percent": 0}, "nominal_atomic_percent": {"Sb": 44.0, "Se": 56.0}, "method": "One cell of this glass, which learned potentials quenched from the melt and DFT then relaxed. One cell's values scatter about the glass's. The melts were cooled under a load, which was chosen to bring six trial glasses near their measured densities. So fast a quench leaves more disorder than a real glass has, and the composition may really crystallise or unmix. VASP then calculated the cells in r²SCAN+rVV10 at one k-point, without spin. A cell counts as relaxed if no force is over 0.15 eV/Å. A learned potential proposes how the ions follow a strain or a field, and directions in which it slides are pinned. That can leave one cell's modulus a fifth too high. The moduli are Voigt's averages, an upper bound. Neighbours are counted within 0.4 Å of the sum of their covalent radii but not across four-membered rings, and their means are over the atoms. The mean bond length averages each kind of bond's median. The formation energy is from the elements' crystals and molecules, whose runs had their own cutoff and k-meshes, with no correction. The electrons' responses are plain r²SCAN's. The spectrum is of independent electrons on a finer mesh, with the empty bands raised by HSE06's shift. Tauc's line is fitted where α is 100,000 to 400,000 per cm. The index is at 1550 nm, from that spectrum alone. The index leaves out the defects' absorption, below the Tauc gap or under 0.25 eV in r²SCAN. A nearly gapless cell's index can be a fifth from the others'.", "check_against_measurements": {"summary": "Against measurements on chalcogenide films and glasses, this method's mean error, and its root-mean-square error in a change, were: density 3% low and 4% (32 cases, and 1 with no value); Young's modulus 14% low and 20% (32 cases); index 7% high and 11% (18 cases); dielectric constant κ 4% high and 24% (8 cases, and 2 with no value); Tauc gap 22% low and 29% (27 cases). Over amorphous materials of all sorts, they were 1% high and 2% for 50 bond lengths, and 1% high and 13% for 53 coordination numbers. Between like materials the Tauc gap did no better than predicting no change. There were too few cases to judge dielectric constant κ. No formation energy or thermal conductivity was compared.", "properties": {"density": {"bar": "met", "least_change_taken_as_resolved": "10%"}, "Young's modulus": {"bar": "missed, with an error in a change of 20%, against a bar of 13% and 44% for predicting no change", "least_change_taken_as_resolved": "22%"}, "refractive index": {"bar": "missed, with an error in a change of 11%, against a bar of 3.5% and 22% for predicting no change", "least_change_taken_as_resolved": "13%"}, "mean bond length": {"bar": "missed, with an error in a change of 2.7% among films, against a bar of 2% and 22% for predicting no change", "least_change_taken_as_resolved": "4%"}, "mean coordination number": {"bar": "missed, with an error in a change of 13% (15% among films), against a bar of 10% and 69% for predicting no change", "least_change_taken_as_resolved": "17%"}}, "failed": {"Tauc gap, between like materials": "an error in a change of 29%, against a bar of 9% and 24% for predicting no change"}}, "atoms_in_the_cell": {"Sb": 44, "Se": 56}, "density_g_per_cm3": 5.245, "youngs_modulus_gpa": 20.819, "mean_coordination": 2.56, "mean_bond_length_angstrom": 2.665, "formation_energy_ev_per_atom": -0.161, "static_dielectric_constant": 24.077, "refractive_index": 3.467, "tauc_gap_ev": 1.11, "bulk_modulus_gpa": 15.742, "shear_modulus_gpa": 8.135, "electronic_dielectric_constant": 10.968, "hse06_gap_between_levels_at_gamma_ev": 1.122, "failures": [], "structure_from_the_learned_potential": {"cubic_cell_side_angstrom": 14.449, "positions_angstrom": {"Sb": [[10.386, 5.256, 3.197], [4.701, 5.808, 9.74], [8.366, 3.843, 8.592], [8.078, 12.156, 9.669], [2.689, 9.225, 5.683], [4.45, 2.852, 2.607], [10.23, 6.075, 13.921], [10.297, 5.326, 10.211], [14.209, 8.368, 10.394], [0.911, 14.361, 9.414], [6.55, 9.9, 6.652], [1.007, 11.133, 2.802], [11.501, 13.632, 8.808], [6.056, 9.222, 2.526], [5.292, 4.874, 6.341], [3.839, 10.775, 13.762], [0.033, 6.776, 6.143], [13.573, 3.483, 7.107], [7.592, 13.961, 13.338], [9.026, 11.142, 3.21], [0.034, 3.563, 10.942], [3.131, 6.565, 14.046], [8.601, 1.676, 11.308], [5.906, 3.867, 13.147], [9.501, 8.772, 10.911], [4.031, 13.737, 7.203], [11.148, 12.924, 13.425], [6.276, 13.112, 1.38], [2.03, 2.987, 7.306], [1.336, 10.862, 10.671], [11.63, 13.671, 3.49], [3.593, 6.626, 3.446], [9.925, 1.594, 5.882], [8.25, 2.554, 1.605], [12.314, 10.746, 5.929], [0.763, 1.359, 3.32], [6.591, 0.836, 5.083], [12.494, 9.011, 14.404], [14.44, 4.313, 1.16], [0.324, 12.199, 13.001], [3.965, 0.417, 12.482], [4.083, 8.491, 10.612], [11.993, 8.939, 3.678], [12.866, 2.165, 14.363]], "Se": [[8.453, 5.585, 1.39], [6.066, 2.6, 10.909], [13.822, 5.732, 8.446], [12.28, 6.067, 1.572], [2.86, 13.249, 14.305], [2.288, 2.796, 9.874], [5.728, 13.075, 11.812], [10.207, 4.063, 6.712], [3.117, 4.221, 4.456], [10.173, 12.275, 5.377], [12.366, 0.836, 5.785], [10.407, 7.533, 8.829], [3.244, 5.989, 7.585], [12.008, 7.045, 5.558], [8.395, 6.42, 11.747], [12.868, 2.285, 9.3], [8.96, 11.776, 12.74], [13.676, 0.217, 1.507], [0.371, 1.631, 12.655], [13.883, 3.57, 3.572], [4.325, 0.496, 3.766], [0.547, 9.113, 7.188], [5.125, 7.821, 12.967], [1.314, 9.927, 13.837], [1.906, 7.001, 11.025], [10.651, 2.682, 2.605], [14.368, 12.008, 8.78], [3.335, 4.272, 12.851], [11.494, 0.02, 11.317], [5.369, 1.491, 7.409], [5.797, 6.919, 4.819], [3.606, 9.668, 1.693], [4.144, 10.012, 7.691], [10.391, 11.223, 8.941], [6.918, 6.172, 8.231], [7.189, 9.687, 10.001], [2.14, 2.245, 1.307], [12.978, 7.245, 12.507], [7.049, 3.242, 4.227], [9.301, 0.54, 8.26], [12.373, 10.844, 12.403], [5.517, 1.555, 14.398], [4.954, 5.887, 1.383], [2.481, 11.658, 4.877], [1.435, 0.381, 6.875], [7.144, 10.704, 0.675], [11.337, 11.455, 1.82], [0.442, 8.722, 3.33], [13.784, 12.514, 4.55], [9.235, 8.754, 4.106], [6.052, 11.114, 4.338], [9.946, 8.606, 0.026], [9.273, 2.988, 13.389], [3.365, 13.42, 9.716], [8.347, 14.318, 2.445], [6.931, 12.399, 7.296]]}}, "structure_relaxed_by_dft": {"cubic_cell_side_angstrom": 14.575, "positions_angstrom": {"Sb": [[10.42, 5.054, 3.151], [5.045, 6.128, 9.756], [8.477, 3.862, 8.862], [7.956, 12.289, 9.647], [2.625, 9.158, 5.826], [4.567, 3.042, 2.455], [10.202, 6.06, 14.005], [10.371, 5.443, 10.359], [14.3, 8.565, 10.644], [1.595, 14.411, 9.855], [6.6, 9.862, 6.641], [0.89, 11.182, 2.995], [11.722, 13.534, 9.034], [6.087, 9.366, 2.451], [5.386, 5.143, 6.387], [3.537, 10.826, 13.917], [14.488, 6.848, 6.292], [13.813, 3.488, 7.295], [7.31, 14.172, 13.368], [9.156, 11.22, 3.271], [0.119, 3.435, 11.11], [3.131, 6.654, 14.015], [8.652, 1.8, 11.072], [6.07, 3.964, 13.137], [9.523, 8.985, 11.037], [4.032, 14.072, 6.746], [11.006, 12.985, 13.537], [6.398, 13.213, 1.379], [2.16, 3.007, 7.445], [1.292, 11.03, 11.156], [11.857, 13.737, 3.675], [3.453, 6.602, 3.372], [10.073, 1.481, 6.134], [8.419, 2.405, 1.381], [12.363, 10.77, 6.079], [0.991, 1.626, 3.287], [6.711, 0.896, 4.822], [12.451, 9.093, 14.557], [14.388, 4.447, 1.12], [0.091, 12.265, 13.474], [3.509, 0.073, 12.36], [4.063, 8.709, 10.641], [11.99, 8.913, 3.828], [12.885, 2.106, 0.045]], "Se": [[8.48, 5.511, 1.368], [6.075, 2.593, 10.941], [13.927, 5.755, 8.614], [12.318, 6.132, 1.669], [2.535, 13.318, 14.464], [2.459, 2.846, 10.015], [5.427, 12.865, 12.129], [10.476, 3.844, 7.122], [3.202, 4.307, 4.575], [10.29, 12.375, 5.467], [12.522, 0.808, 5.871], [10.524, 7.678, 9.025], [3.333, 6.037, 7.778], [11.991, 7.019, 5.729], [8.464, 6.537, 11.861], [13.243, 2.101, 9.4], [8.776, 12.006, 12.741], [13.914, 0.307, 1.641], [0.329, 1.558, 12.874], [14.098, 3.741, 3.583], [4.436, 0.611, 3.504], [0.438, 9.21, 7.326], [5.064, 8.112, 13.062], [1.036, 9.941, 14.291], [1.916, 7.16, 10.981], [10.905, 2.584, 2.493], [0.229, 12.186, 9.125], [3.489, 4.449, 12.742], [11.772, 14.439, 11.499], [5.56, 1.617, 7.083], [5.643, 7.14, 4.718], [3.607, 9.847, 1.773], [4.187, 10.044, 7.707], [10.343, 11.27, 9.141], [6.952, 6.693, 8.084], [7.193, 9.78, 10.04], [2.196, 2.548, 1.21], [13.165, 7.315, 12.703], [7.261, 3.264, 3.911], [9.503, 0.252, 8.388], [12.264, 10.877, 12.588], [5.679, 1.869, 0.08], [4.903, 5.963, 1.297], [2.576, 11.571, 4.956], [1.569, 0.483, 6.854], [7.275, 10.833, 0.663], [11.555, 11.417, 1.998], [0.316, 8.77, 3.473], [13.953, 12.532, 4.84], [9.309, 8.894, 4.361], [6.212, 11.179, 4.309], [9.91, 8.584, 0.041], [9.39, 3.068, 13.213], [3.966, 13.596, 9.296], [8.659, 14.334, 2.164], [7.044, 12.37, 7.21]]}}, "run_times": ["melt and quench on a learned NEP in LAMMPS, and an anneal on PET-MAD-S 1.6, 6 runs (100 atoms): 1,279 to 1,336 s each on 4 vCPUs (Intel Xeon).", "r²SCAN+rVV10 relaxation in VASP, 6 runs (100 atoms): 529 to 1,456 s each on 16 vCPUs (AMD EPYC, Intel Xeon).", "r²SCAN response to a field in VASP, 4 runs (100 atoms): 1,819 to 2,669 s each on 16 vCPUs (AMD EPYC, Intel Xeon).", "r²SCAN+rVV10 force constants in VASP, 4 runs (100 atoms): 430 to 772 s each on 16 vCPUs (AMD EPYC, Intel Xeon).", "r²SCAN+rVV10 elastic constants in VASP, 6 runs (100 atoms): 702 to 1,080 s each on 16 vCPUs (AMD EPYC, Intel Xeon).", "HSE06 levels in VASP, 4 runs (100 atoms): 176 to 412 s each on 16 vCPUs (AMD EPYC, Intel Xeon).", "r²SCAN optical spectrum in VASP, 4 runs (100 atoms): 327 to 624 s each on 16 vCPUs (AMD EPYC, Intel Xeon)."]}